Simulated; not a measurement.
{"case": "Sb in place of Ge at the interface of GaAs on Ge(001)", "method": "The results below are calculated by density functional theory, and not measured. Each follows the name of its functional. The learned potential PET-MAD relaxed 104 starting structures. From its lowest and displacements of the best, r²SCAN in our DFT code (PAW, 500 eV, Gaussian smearing of 0.1 eV) relaxed 13 to 0.02 eV/Å on a shifted 3×3 k-mesh, and gave the listed sites' values on 7×7. The cell keeps the clean superlattice's size. HSE06, also in our DFT code, ran on the whole cell at r²SCAN's structures. Its value is its difference from r²SCAN on 2×2, added to r²SCAN's. Taking that on 2×2 with another shift instead moves the energies and shifts that are given by up to 0.01 eV. Band edges are the bulk crystal's in the same functional, placed in the cell by the potential at its atoms. For the lower density, only each region's lowest site, and any undistorted rival of a distorted one, were relaxed again by r²SCAN in a wider cell, with spin where they had it and values on 4×4. The meshes leave a change of under about 0.03 eV between the densities unresolved. A site has spin only where a moment is given. Nothing has spin–orbit coupling.", "check_against_measurements": "Eight partition energies, of B, P and As between Si or Ge and SiGe and of Be and Zn at junctions on GaAs and InP, were compared with values worked out from measured concentrations, after scaling to the measured alloy where that differed. r²SCAN had the preferred side right in all eight and missed them by 0.05 eV (root mean square), and HSE06 by 0.07 eV, against 0.12 eV for guessing no preference. Arsenic was tested only against Ge, and the values on Si are means over two ordered alloys, of which that with 25% Ge gave P no preference. No measurement tested the segregation energies to the interface itself, the shifts, the offsets, any interstitial, any other dopant or host, or any other sort of junction.", "numerical_checks": "In 13 cases at such junctions, r²SCAN single points in VASP came within 0.02 eV of our DFT code's for one segregation energy each and any shift, and a finer k-mesh moved those by up to 0.02 eV. A longer search found no lower site for that energy. In eight more, with Li, Na, Cu, Br, Tl, Pb, Sc and Cd, r²SCAN in VASP came within 0.03 eV.", "limits": "This is one ordered interface at 0 K, with one dopant atom in each cell. It has no steps, dislocations, vacancies, clusters or second phases, which can dominate a real sample, and nothing tests whether so much of the dopant would dissolve.", "interface": "Calculated figures here are r²SCAN's, unless another method is named. The cell is a coherent (001) superlattice of 28 Å of Ge and 28 Å of GaAs, in the diamond and zinc-blende structures, at r²SCAN's lattice constant of Ge (a = 5.676 Å). The GaAs is stretched by 0.2% in the plane. Each interface has one plane of Ge and Ga in a chequered pattern, between a plane of Ge and one of As, which keeps it neutral. In r²SCAN the clean cell has a gap of only 0.23 eV on a k-mesh through Γ, so a small shift of the bands can move charge between the layers. The atoms and the period were relaxed in r²SCAN from the ideal lattice's sites. No other arrangement was tried, and there are no dislocations.", "definitions": "The segregation energy is that of the cell with Sb on the lowest site found at the interface, less that with it on the lowest found in one side's interior, both in place of Ge. It is negative where the dopant prefers the interface, which reaches from about 3.5 Å under the boundary to 3.6 Å over it. The boundary is the height at which Ge, below, meets GaAs. The energies in sites count from that lowest site at the interface. Every cell is neutral and has one dopant, so in an interior too the dopants form a sheet. Its carriers can pass to the other side, 1 to 2 nm away, so that reference isn't a bulk crystal's at a set Fermi level. The shift is the rise that the dopant gives to the bands of GaAs against those of Ge, from the electrostatic potential at each side's deep atoms, followed along its slope to the boundary. Only one of the cell's two interfaces is doped. An offset is the edge of GaAs less that of Ge. Sb was also tried as an interstitial, with DFT only where the potential put that near the lowest. Sites that replace different atoms are compared at the chemical potentials that the crystals Ge and GaAs set. It wasn't tried in place of Ga or As, where it may lie lower.", "dopant_density_in_1e14_per_cm2": 1.55, "segregation_energy_eV": {"from the interior of Ge": {"r2SCAN": -0.09, "HSE06": -0.09}}, "band_offset_shift_eV": {"r2SCAN": null, "HSE06": null}, "lowest_site_at_the_interface": {"relaxed_in": "r2SCAN", "place": "the second atomic layer of Ge", "sort": "in place of Ge", "height_over_the_boundary_A": -1.4, "neighbours": "1 Ga at 2.61 Å and 3 Ge at 2.62 to 2.63 Å", "replaces_atom": 73}, "band_offsets_eV": {"r2SCAN": {"clean": {"valence": -0.75, "conduction": -0.16}}, "HSE06": {"clean": {"valence": -0.8, "conduction": -0.23}}}, "at_a_lower_density_in_r2SCAN": {"dopant_density_in_1e14_per_cm2": 0.78, "segregation_energy_eV": {"from the interior of Ge": -0.07}, "band_offset_shift_eV": null, "neighbours_at_the_interface": "1 Ga at 2.61 Å and 3 Ge at 2.62 to 2.63 Å"}, "sites": [{"relaxed_in": "r2SCAN", "place": "the interior of Ge", "sort": "in place of Ge", "height_over_the_boundary_A": -15.6, "neighbours": "4 Ge at 2.64 Å", "replaces_atom": 33, "counts_as_the_interface": false, "energy_eV": {"r2SCAN": 0.09, "HSE06": 0.09}}, {"relaxed_in": "r2SCAN", "place": "the seventh atomic layer of Ge", "sort": "in place of Ge", "height_over_the_boundary_A": -8.5, "neighbours": "4 Ge at 2.64 Å", "replaces_atom": 53, "counts_as_the_interface": false, "energy_eV": {"r2SCAN": 0.09}}, {"relaxed_in": "r2SCAN", "place": "the third atomic layer of Ge", "sort": "in place of Ge", "height_over_the_boundary_A": -2.8, "neighbours": "4 Ge at 2.63 to 2.64 Å", "replaces_atom": 69, "counts_as_the_interface": true, "energy_eV": {"r2SCAN": 0.04, "HSE06": 0.04}, "band_offset_shift_eV": {"r2SCAN": null, "HSE06": null}}, {"relaxed_in": "r2SCAN", "place": "the second atomic layer of Ge", "sort": "in place of Ge", "height_over_the_boundary_A": -1.4, "neighbours": "1 Ga at 2.61 Å and 3 Ge at 2.62 to 2.63 Å", "replaces_atom": 73, "counts_as_the_interface": true, "energy_eV": {"r2SCAN": 0.0, "HSE06": 0.0}, "band_offset_shift_eV": {"r2SCAN": null, "HSE06": null}}, {"relaxed_in": "r2SCAN", "place": "the first atomic layer of Ge", "sort": "in place of Ge", "height_over_the_boundary_A": 0.1, "neighbours": "2 Ge at 2.64 Å and 2 As at 2.71 Å", "replaces_atom": 79, "counts_as_the_interface": true, "energy_eV": {"r2SCAN": 0.21}, "band_offset_shift_eV": {"r2SCAN": null}}], "change_in_an_electrons_potential_energy": {"about": "In r²SCAN, with the dopant on that lowest site: the median over the other atoms in slices of 4 Å, against the deep atoms of Ge.", "height_over_the_boundary_A": [-25, -22, -18, -14, -10, -6, -2, 2, 6, 10, 14, 18, 22, 26, 28], "eV": [0.07, 0.06, 0.04, 0.0, -0.06, -0.19, -0.27, -0.16, -0.07, 0.0, 0.03, 0.05, 0.07, 0.07, 0.08]}, "why_null": ["For r²SCAN's shift, HSE06's shift, the lower density's shift and a shift in sites: the doped cell has a partly filled band or bent bands, so that the shift depends on where it's read."], "structures": {"about": "Cartesian positions in Å, both relaxed in r²SCAN. The doped one has the lowest site at the interface, and began from PET-MAD's relaxed structure. Atoms count from 1.", "cell": [[8.0271, 0.0, 0.0], [0.0, 8.0271, 0.0], [0.0, 0.0, 56.6825]], "boundary_z": 27.61, "clean": ["Ge 1.981 0.001 0.694", "Ge 5.995 4.014 0.694", "Ge 6.045 0.001 0.694", "Ge 2.031 4.014 0.694", "Ge 2.006 2.007 2.114", "Ge 6.020 6.021 2.114", "Ge 2.006 6.021 2.114", "Ge 6.020 2.007 2.114", "Ge 4.013 2.020 3.535", "Ge -0.001 6.034 3.535", "Ge 4.013 6.009 3.535", "Ge -0.001 1.995 3.535", "Ge -0.001 0.001 4.963", "Ge 4.013 4.015 4.963", "Ge 4.013 0.001 4.942", "Ge -0.001 4.015 4.942", "Ge 2.011 0.001 6.373", "Ge 6.024 4.015 6.373", "Ge 6.015 0.001 6.373", "Ge 2.001 4.015 6.373", "Ge 2.006 2.008 7.792", "Ge 6.020 6.022 7.792", "Ge 2.006 6.022 7.792", "Ge 6.020 2.008 7.792", "Ge 4.013 2.010 9.212", "Ge -0.001 6.024 9.212", "Ge 4.013 6.020 9.212", "Ge -0.001 2.007 9.212", "Ge -0.001 0.002 10.633", "Ge 4.013 4.015 10.633", "Ge 4.013 0.002 10.630", "Ge -0.001 4.015 10.630", "Ge 2.006 0.002 12.051", "Ge 6.020 4.015 12.051", "Ge 6.019 0.002 12.051", "Ge 2.005 4.015 12.052", "Ge 2.006 2.009 13.471", "Ge 6.019 6.022 13.471", "Ge 2.006 6.022 13.471", "Ge 6.019 2.009 13.471", "Ge 4.013 2.008 14.891", "Ge -0.001 6.021 14.891", "Ge 4.013 6.023 14.891", "Ge -0.001 2.009 14.891", "Ge -0.001 0.002 16.309", "Ge 4.013 4.015 16.309", "Ge 4.013 0.002 16.312", "Ge -0.001 4.015 16.312", "Ge 2.004 0.002 17.730", "Ge 6.017 4.015 17.730", "Ge 6.021 0.002 17.730", "Ge 2.008 4.015 17.730", "Ge 2.006 2.008 19.150", "Ge 6.019 6.022 19.150", "Ge 2.006 6.022 19.150", "Ge 6.019 2.008 19.150", "Ge 4.013 2.003 20.569", "Ge -0.001 6.017 20.569", "Ge 4.013 6.026 20.569", "Ge -0.001 2.013 20.569", "Ge -0.001 0.001 21.979", "Ge 4.013 4.015 21.979", "Ge 4.012 0.001 22.000", "Ge -0.001 4.015 22.000", "Ge 1.993 0.001 23.407", "Ge 6.007 4.014 23.407", "Ge 6.032 0.001 23.407", "Ge 2.018 4.014 23.407", "Ge 2.006 2.007 24.828", "Ge 6.019 6.021 24.828", "Ge 2.006 6.021 24.828", "Ge 6.019 2.007 24.828", "Ge 4.012 2.032 26.247", "Ge -0.001 6.046 26.247", "Ge 4.012 5.996 26.247", "Ge -0.001 1.982 26.247", "Ga -0.001 0.000 27.627", "Ga 4.013 4.014 27.627", "Ge 4.013 0.000 27.606", "Ge -0.001 4.014 27.606", "As 2.015 0.000 29.082", "As 6.029 4.013 29.082", "As 6.010 0.000 29.082", "As 1.997 4.013 29.082", "Ga 2.006 2.007 30.497", "Ga 6.020 6.020 30.497", "Ga 2.006 6.020 30.497", "Ga 6.019 2.006 30.497", "As 4.013 2.020 31.912", "As -0.001 6.034 31.912", "As 4.013 6.005 31.911", "As -0.001 1.992 31.912", "Ga -0.001 -0.001 33.339", "Ga 4.013 4.013 33.339", "Ga 4.013 -0.001 33.315", "Ga -0.001 4.013 33.315", "As 2.012 -0.001 34.741", "As 6.025 4.013 34.741", "As 6.014 -0.001 34.741", "As 2.001 4.013 34.741", "Ga 2.006 2.006 36.155", "Ga 6.020 6.019 36.155", "Ga 2.006 6.019 36.155", "Ga 6.020 2.006 36.155", "As 4.013 2.007 37.570", "As -0.001 6.021 37.570", "As 4.013 6.017 37.570", "As -0.001 2.004 37.570", "Ga 0.000 -0.001 38.985", "Ga 4.013 4.012 38.985", "Ga 4.013 -0.001 38.982", "Ga 0.000 4.012 38.982", "As 2.007 -0.001 40.398", "As 6.020 4.012 40.398", "As 6.019 -0.001 40.398", "As 2.006 4.012 40.398", "Ga 2.007 2.005 41.812", "Ga 6.020 6.019 41.812", "Ga 2.007 6.019 41.812", "Ga 6.020 2.005 41.812", "As 4.013 2.005 43.226", "As 0.000 6.018 43.226", "As 4.013 6.019 43.226", "As 0.000 2.006 43.226", "Ga 0.000 -0.001 44.639", "Ga 4.013 4.012 44.639", "Ga 4.013 -0.002 44.641", "Ga 0.000 4.012 44.641", "As 2.005 -0.001 46.054", "As 6.019 4.012 46.054", "As 6.022 -0.001 46.054", "As 2.008 4.012 46.054", "Ga 2.007 2.005 47.468", "Ga 6.020 6.019 47.468", "Ga 2.007 6.019 47.468", "Ga 6.020 2.005 47.468", "As 4.013 2.000 48.882", "As 0.000 6.014 48.882", "As 4.013 6.025 48.882", "As 0.000 2.011 48.882", "Ga 0.000 -0.001 50.284", "Ga 4.013 4.013 50.284", "Ga 4.013 -0.001 50.309", "Ga 0.000 4.013 50.309", "As 1.992 -0.001 51.712", "As 6.006 4.013 51.712", "As 6.034 -0.001 51.712", "As 2.021 4.013 51.712", "Ga 2.006 2.006 53.127", "Ga 6.020 6.020 53.127", "Ga 2.006 6.020 53.127", "Ga 6.020 2.006 53.127", "As 4.013 1.998 54.542", "As 0.000 6.011 54.542", "As 4.013 6.029 54.542", "As 0.000 2.016 54.542", "Ga 0.000 0.000 55.997", "Ga 4.013 4.014 55.997", "Ge 4.013 0.000 56.018", "Ge 0.000 4.014 56.018"], "doped": ["Ge 1.977 0.003 0.694", "Ge 5.991 4.016 0.693", "Ge 6.041 0.003 0.694", "Ge 2.027 4.017 0.693", "Ge 2.003 2.010 2.109", "Ge 6.016 6.023 2.109", "Ge 2.003 6.023 2.109", "Ge 6.017 2.010 2.109", "Ge 4.010 2.022 3.525", "Ge -0.004 6.036 3.526", "Ge 4.010 6.012 3.526", "Ge -0.004 1.998 3.526", "Ge -0.003 0.004 4.950", "Ge 4.010 4.017 4.950", "Ge 4.010 0.004 4.929", "Ge -0.003 4.017 4.930", "Ge 2.008 0.004 6.355", "Ge 6.021 4.017 6.356", "Ge 6.012 0.004 6.355", "Ge 1.999 4.017 6.356", "Ge 2.004 2.011 7.771", "Ge 6.017 6.025 7.770", "Ge 2.005 6.025 7.770", "Ge 6.018 2.011 7.771", "Ge 4.011 2.013 9.188", "Ge -0.003 6.027 9.185", "Ge 4.011 6.023 9.187", "Ge -0.003 2.009 9.187", "Ge -0.002 0.004 10.603", "Ge 4.012 4.018 10.604", "Ge 4.012 0.004 10.602", "Ge -0.002 4.019 10.599", "Ge 2.005 0.004 12.018", "Ge 6.020 4.019 12.017", "Ge 6.019 0.004 12.018", "Ge 2.003 4.019 12.017", "Ge 2.003 2.012 13.432", "Ge 6.020 6.024 13.435", "Ge 2.004 6.024 13.435", "Ge 6.021 2.012 13.432", "Ge 4.012 2.014 14.842", "Ge -0.001 6.025 14.854", "Ge 4.012 6.024 14.850", "Ge -0.001 2.011 14.851", "Ge -0.001 0.006 16.269", "Ge 4.012 4.016 16.264", "Ge 4.012 0.010 16.257", "Ge -0.001 4.017 16.270", "Ge 2.011 0.009 17.679", "Ge 6.015 4.016 17.683", "Ge 6.014 0.009 17.678", "Ge 2.010 4.016 17.684", "Ge 2.008 2.010 19.106", "Ge 6.011 6.029 19.090", "Ge 2.015 6.029 19.091", "Ge 6.018 2.010 19.105", "Ge 4.013 2.008 20.528", "Ge -0.001 6.031 20.484", "Ge 4.013 6.027 20.523", "Ge -0.001 2.012 20.519", "Ge -0.001 -0.008 21.920", "Ge 4.013 4.018 21.943", "Ge 4.013 0.003 21.954", "Ge -0.001 4.039 21.910", "Ge 1.988 -0.029 23.356", "Ge 6.028 4.054 23.344", "Ge 6.038 -0.029 23.357", "Ge 1.998 4.055 23.343", "Ge 1.877 2.021 24.709", "Ge 6.034 6.018 24.825", "Ge 1.994 6.019 24.824", "Ge 6.150 2.021 24.710", "Sb 4.013 2.039 26.233", "Ge 0.001 6.046 26.258", "Ge 4.013 5.995 26.221", "Ge 0.001 1.976 26.285", "Ga 0.001 -0.019 27.665", "Ga 4.014 4.150 27.763", "Ge 4.014 -0.110 27.751", "Ge 0.001 4.023 27.634", "As 1.961 -0.018 29.166", "As 6.046 4.011 29.150", "As 6.067 -0.018 29.165", "As 1.982 4.011 29.151", "Ga 2.000 1.995 30.568", "Ga 6.044 6.011 30.585", "Ga 1.985 6.011 30.585", "Ga 6.029 1.995 30.568", "As 4.015 2.009 31.967", "As 0.001 6.013 32.010", "As 4.015 6.002 31.967", "As 0.001 1.995 31.983", "Ga 0.002 -0.002 33.408", "Ga 4.016 4.006 33.397", "Ga 4.016 -0.009 33.381", "Ga 0.002 3.998 33.412", "As 2.014 -0.006 34.804", "As 6.017 4.002 34.812", "As 6.017 -0.006 34.805", "As 2.014 4.002 34.812", "Ga 2.014 1.997 36.222", "Ga 6.019 6.013 36.217", "Ga 2.012 6.013 36.217", "Ga 6.016 1.997 36.222", "As 4.015 1.998 37.636", "As 0.001 6.014 37.623", "As 4.015 6.015 37.630", "As 0.001 1.999 37.625", "Ga 0.000 -0.007 39.037", "Ga 4.013 4.008 39.041", "Ga 4.013 -0.008 39.045", "Ga 0.000 4.007 39.036", "As 2.004 -0.006 40.450", "As 6.021 4.009 40.448", "As 6.022 -0.006 40.449", "As 2.005 4.009 40.448", "Ga 2.003 2.002 41.858", "Ga 6.019 6.015 41.860", "Ga 2.003 6.015 41.860", "Ga 6.019 2.002 41.858", "As 4.011 2.003 43.267", "As -0.003 6.015 43.270", "As 4.011 6.017 43.268", "As -0.003 2.004 43.269", "Ga -0.004 -0.003 44.677", "Ga 4.009 4.010 44.676", "Ga 4.009 -0.003 44.679", "Ga -0.004 4.010 44.681", "As 2.001 -0.002 46.088", "As 6.014 4.011 46.088", "As 6.017 -0.002 46.088", "As 2.004 4.011 46.088", "Ga 2.001 2.005 47.498", "Ga 6.014 6.019 47.498", "Ga 2.001 6.019 47.498", "Ga 6.014 2.005 47.498", "As 4.008 2.001 48.908", "As -0.006 6.014 48.907", "As 4.008 6.026 48.908", "As -0.006 2.012 48.908", "Ga -0.006 0.000 50.305", "Ga 4.008 4.014 50.305", "Ga 4.008 0.000 50.331", "Ga -0.006 4.014 50.330", "As 1.986 0.001 51.729", "As 6.000 4.015 51.729", "As 6.029 0.001 51.729", "As 2.015 4.015 51.729", "Ga 2.001 2.008 53.139", "Ga 6.015 6.022 53.139", "Ga 2.001 6.022 53.139", "Ga 6.015 2.008 53.139", "As 4.008 2.000 54.550", "As -0.005 6.013 54.550", "As 4.008 6.032 54.550", "As -0.005 2.019 54.550", "Ga -0.004 0.002 56.000", "Ga 4.009 4.016 56.000", "Ge 4.009 0.003 56.022", "Ge -0.005 4.016 56.022"]}, "run_times": ["r²SCAN relaxation in our DFT code, 14 runs (160 atoms): 316 to 733 s each on 16 vCPUs (AMD EPYC, Intel Xeon).", "search of the dopant's sites with the learned potential PET-MAD (160 atoms): 437 s on 16 vCPUs (AMD EPYC).", "r²SCAN single point in our DFT code, 11 runs (160 atoms): 269 to 726 s each on 32 vCPUs (AMD EPYC).", "HSE06 single point in our DFT code, 8 runs (160 atoms): 139 to 221 s each on 32 vCPUs (AMD EPYC).", "r²SCAN single point in our DFT code, 8 runs (160 atoms): 95 to 191 s each on 16 vCPUs (AMD EPYC).", "r²SCAN relaxation in our DFT code, 3 runs (320 atoms): 435 to 796 s each on 32 vCPUs (AMD EPYC).", "r²SCAN single point in our DFT code, 3 runs (320 atoms): 683 to 806 s each on 60 vCPUs (Intel Xeon).", "r²SCAN band edges of a bulk crystal in our DFT code, 4 runs (2 atoms): 4 to 8 s each on 16 vCPUs (AMD EPYC).", "HSE06 band edges of a bulk crystal in our DFT code, 2 runs (2 atoms): 6 to 7 s each on 16 vCPUs (AMD EPYC)."]}